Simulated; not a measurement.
{"formula": "Fe3Ni3Ir2", "space_group": "Immm", "property": "band gap", "method": {"name": "HSE06, without phonons or spin–orbit coupling", "program": "dft", "known_error": "In our tests HSE06 closed several narrow gaps, of up to 0.3 eV, and an optical one of 0.75 eV. A zero can also be false where the real crystal has a lower symmetry."}, "notes": ["The remaining notes are on the crystal's structure and ground state.", "r²SCAN puts the magnetic metals Cr, Fe and Co too low in energy beside many of their compounds, so one that has been made can seem unstable, most of all where that element is among its competing phases.", "r²SCAN can give a metal moments that are too large, or that the real one lacks, and can choose the wrong order."], "values": {"band_gap_eV": 0.0}, "structure": {"cell": {"a": 3.739, "b": 3.721, "c": 13.944}, "sites": [["Fe", "2a", 0, 0, 0], ["Fe", "4j", 0.5, 0, 0.1215], ["Ni", "2c", 0.5, 0.5, 0], ["Ni", "4j", 0.5, 0, 0.3798], ["Ir", "4i", 0, 0, 0.2501]], "relaxed_in": "r²SCAN", "starting_structure": "a calculated one from the Alexandria database"}, "ground_state": {"method": "r²SCAN", "program": "dft", "energy_above_hull_meV_per_atom": 106, "band_gap_eV": 0.0, "band_gap_with_spin_orbit_eV": 0.0, "magnetic_order": "antiferromagnetic"}, "run_times": {"this_property": ["HSE06 single point with band energies (16 atoms, 96 k-points, bands at 8 k-points, spin-polarised): 1.8 min on 16 vCPUs (AMD EPYC).", "HSE06 single point (16 atoms, 96 k-points, spin-polarised): 71 s on 16 vCPUs (AMD EPYC).", "Together these used 48 vCPU-minutes."]}}